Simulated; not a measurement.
{"formula": "CuAsBrCl6", "space_group": "P1", "property": "Bader charges", "method": {"name": "r²SCAN+U+rVV10 (U = 3 eV on Cu), with Bader's analysis of the density", "program": "our DFT code", "known_error": "In our tests on over 100 crystals, our DFT code's and VASP's mean charges of an element differed by 0.01 e in the median, and by about 0.3 e at most, in perchlorates, where our DFT code's match a calculation with all the electrons."}, "notes": ["Sites are numbered by element in the order of the structure's list, and are given only where an element's atoms differ by 0.05 e or more.", "A Bader charge is not an oxidation state: in a salt it's usually smaller, and in an alloy it also counts how the atoms share the space.", "Our own script averages the atoms' charges, and gives any maximum of the density on a bond between two like atoms of a non-metal or metalloid to those atoms.", "The remaining notes are on the crystal's structure and ground state.", "In our tests on five chlorides and bromides, the gap in r²SCAN with a U was up to 1.5 eV too narrow.", "r²SCAN+U+rVV10 can choose the wrong magnetic order, or give one to a crystal that really has none."], "caution": "The crystal's structure or ground state is in some doubt; see the notes after the results.", "structure": {"cell": {"a": 6.799, "b": 6.889, "c": 7.23, "alpha": 105.12, "beta": 105.14, "gamma": 119.97}, "sites": [["Cu", "1a", 0, 0, 0], ["As", "1a", 0.6479, 0.4083, 0.0339], ["Br", "1a", 0.8524, 0.118, 0.4896], ["Cl", "1a", 0.0872, 0.8244, 0.2045], ["Cl", "1a", 0.2139, -0.0401, 0.8233], ["Cl", "1a", 0.4698, 0.5758, 0.9214], ["Cl", "1a", 0.62, 0.4643, 0.3324], ["Cl", "1a", 0.7118, -0.0209, 0.726], ["Cl", "1a", 0.9993, 0.2767, 0.2541]], "relaxed_in": "r²SCAN+U+rVV10 (U = 3 eV on Cu)", "starting_structure": "a calculated one from the Alexandria database"}, "values": {"mean_charges_e": {"Cu": 0.98, "As": 1.38, "Br": 0.22, "Cl": -0.43}, "charges_of_unlike_sites_e": {"Cl1": -0.48, "Cl2": -0.49, "Cl3": -0.46, "Cl4": -0.44, "Cl5": -0.33, "Cl6": -0.38}, "mean_basin_volumes_Å3": {"Cu": 12.4, "As": 17.3, "Br": 31.9, "Cl": 29.8}}, "ground_state": {"method": "r²SCAN+U+rVV10", "program": "our DFT code", "energy_above_hull_meV_per_atom": 83, "magnetic_order": "antiferromagnetic"}, "notes_on_the_results": {"notes": ["The basins leave out 4% of the cell, where the density is under 0.001 electrons per bohr³.", "The remaining notes are on the crystal's structure and ground state.", "The crystal's relaxation moved far from the starting structure."]}, "run_times": {"this_property": ["Our DFT code, r²SCAN+U+rVV10 single point with Bader charges (18 atoms, 90 k-points, spin-polarised): 1.8 min on 16 vCPUs (Intel Xeon)."]}}